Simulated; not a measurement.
{"formula": "Ba2Mg2As2O", "space_group": "C2/m", "property": "electronic permittivity and Born charges", "method": {"name": "HSE06 perturbation theory, with the ions held, on the structure from r²SCAN", "program": "dft", "known_error": "In our tests of HSE06 on 19 crystals without moments, the electronic permittivity was typically 2% from the measured one, and at worst 35% too low."}, "notes": ["The indices and the reflectance, at normal incidence, hold well below the gap and above the vibrations, and the polarisability is by Clausius and Mossotti's relation. A single permittivity is a mean over directions, and the single index and the reflectance follow from the mean electronic permittivity. The principal indices are listed lowest first, and the birefringence is their spread.", "Tensors have x along a and y in the plane of a and b, and a Born tensor is that of the atom at its site's listed position, with a row for each direction of the field.", "The structure's stability wasn't tested in HSE06.", "The remaining notes are on the crystal's structure and ground state.", "The gap in r²SCAN is typically 20 to 30% too narrow, by our tests."], "caution": "Some of these results are doubtful; see the notes after them.", "structure": {"cell": {"a": 12.26, "b": 4.296, "c": 7.592, "beta": 122.08}, "sites": [["Ba", "4i", 0.4502, 0, 0.698], ["Mg", "4i", 0.181, 0, 0.0736], ["As", "4i", 0.189, 0, 0.723], ["O", "2a", 0, 0, 0]], "relaxed_in": "r²SCAN", "starting_structure": "a calculated one from the Open Quantum Materials Database"}, "values": {"electronic_permittivity": 6.87, "refractive_index": 2.62, "principal_refractive_indices": [2.546, 2.645, 2.668], "birefringence": 0.122, "reflectance_below_the_gap": 0.2, "electronic_polarisability_Å3_per_formula_unit": 26.8, "electronic_permittivity_tensor": [[6.48, 0, -0.02], [0, 7.0, 0], [-0.02, 0, 7.12]], "born_charges_e": [{"site": "Ba", "mean": 2.7, "tensor": [[2.89, 0, 0.03], [0, 2.49, 0], [-0.01, 0, 2.7]]}, {"site": "Mg", "mean": 1.75, "tensor": [[1.45, 0, -0.12], [0, 2.08, 0], [-0.22, 0, 1.72]]}, {"site": "As", "mean": -2.93, "tensor": [[-2.54, 0, 0.1], [0, -3.19, 0], [0.25, 0, -3.06]]}, {"site": "O", "mean": -3.03, "tensor": [[-3.61, 0, -0.03], [0, -2.76, 0], [-0.05, 0, -2.72]]}]}, "ground_state": {"method": "r²SCAN", "program": "dft", "energy_above_hull_meV_per_atom": 56, "magnetic_order": "none"}, "notes_on_the_results": {"notes": ["Those differ slightly, which adds to the error of any difference between the runs, and can by itself fail a check.", "The field's k-mesh was a little too coarse. So HSE06's response is corrected by two thirds of the change that r²SCAN shows from that mesh to a converged one, since HSE06's electronic permittivity changed by about that share in our tests. Uncorrected, the mean electronic permittivity is 6.69."]}, "run_times": {"this_property": ["HSE06 single point (7 atoms, 36 k-points): 15 s on 16 vCPUs (Intel Xeon).", "HSE06 DFPT permittivity and Born charges with their ground state (7 atoms, 36 k-points): 6.6 min on 16 vCPUs (Intel Xeon).", "r²SCAN DFPT permittivity and Born charges with their ground state (7 atoms, 36 k-points): 97 s on 4 vCPUs (Intel Xeon).", "r²SCAN DFPT permittivity and Born charges with their ground state (7 atoms, 108 k-points, further k-points of its own for the field's response): 37 s on 16 vCPUs (AMD EPYC).", "Together these used 2.1 vCPU-hours."]}}